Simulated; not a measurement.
{"formula": "CoCO3", "space_group": "R-3c", "property": "quasiparticle band gap", "method": {"name": "G₀W₀ from r²SCAN, without phonons or spin–orbit coupling, but for the values that name the coupling", "program": "VASP 6.6.1", "known_error": "In our tests on 16 magnetic insulators of 3d metals, G₀W₀ from r²SCAN missed the measured gap, mostly an optical one, by 0.35 eV on average and by 1.1 at worst, and was usually too narrow."}, "notes": ["The d orbitals of Co are filled as in the ground state, but neither r²SCAN nor G₀W₀ has a U.", "Excitations within a partly filled d shell can absorb light far below this gap.", "VASP gives the quasiparticle levels, in the ground state's magnetic order, and our own scripts extrapolate them in k-points and basis and interpolate them between k-points.", "Coordinates of k are in the reciprocal axes of the conventional cell.", "The remaining notes are on the crystal's structure and ground state.", "r²SCAN+U can choose the wrong magnetic order, or give one to a crystal that really has none."], "values": {"band_gap_eV": 4.1, "gap_type": "indirect", "valence_top_at": "near k = (0.13, 0.27, 0.67)", "conduction_bottom_at": "zone-boundary point k = (0, 0, 1.5)", "least_direct_gap_eV": 4.24, "least_direct_gap_at": "zone-boundary point k = (0, 0, 1.5)", "numerical_error_eV": 0.11, "band_gap_with_spin_orbit_eV": 4.1, "band_gap_in_r²SCAN_eV": 1.59, "quasiparticle_weight_at_valence_top": 0.7, "quasiparticle_weight_at_conduction_bottom": 0.7}, "structure": {"cell": {"a": 4.673, "c": 14.862}, "sites": [["Co", "6b", 0, 0, 0], ["C", "6a", 0, 0, 0.25], ["O", "18e", 0.275, 0, 0.25]], "relaxed_in": "r²SCAN+U (U = 2.3 eV on Co)", "starting_structure": "a measured one from the Crystallography Open Database"}, "ground_state": {"method": "r²SCAN+U", "program": "our DFT code", "energy_above_hull_meV_per_atom": 0, "band_gap_eV": 3.24, "magnetic_order": "antiferromagnetic"}, "notes_on_the_results": {"notes": ["By their charge within the atoms' spheres, at the nearest k-points that were calculated, the states at the top are 78% Co d and 14% O p, and those at the bottom 78% Co d. In these runs r²SCAN's own gap is 1.59 eV. The electrons' permittivity ε∞, in the RPA on r²SCAN's orbitals, is 3.4 on the finest mesh. The quasiparticles' weights Z are 0.70 at the top and 0.70 at the bottom.", "Convergence: meshes of 8 and 16 k-points, with the screening and the empty bands cut off at 100 eV, put the two edge states 4.46 eV apart. Extrapolating the mesh changes that by −0.01 eV, and extrapolating the basis by −0.35 eV. These steps are numerical, and only their sum is G₀W₀'s gap. The basis's effect was found on a coarse mesh, with cutoffs of up to 400 eV, and carried to these states by a fit on their orbitals. The gap's numerical error is about ±0.11 eV, mostly from the basis.", "With spin–orbit coupling and the spins along c, the gap is 4.10 eV. The shifts are those of like states in self-consistent r²SCAN+U, at the edges' k-points and others near them in energy. That run has a U of 4 eV, starts from the collinear filling of the d orbitals, and tries no other."]}, "run_times": {"this_property": ["Our DFT code, r²SCAN+U single point with band energies (10 atoms, 448 k-points, bands at 2 k-points, spin-polarised): 13 s on 4 vCPUs (AMD EPYC)."]}}